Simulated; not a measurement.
{"formula": "C14H8Ag2N8", "space_group": "P-1", "property": "infrared spectrum", "method": {"name": "r²SCAN+rVV10, from the harmonic vibrations at Γ and the Born charges, with the response to a field in r²SCAN", "program": "dft", "known_error": "In our tests of r²SCAN on 200 measured infrared and Raman lines of 41 crystals, half of the frequencies were within 1.6% and nine in ten within 7%, soft ones worst, but no intensity was compared with a measurement."}, "notes": ["By symmetry, the optical modes are 48Ag, seen in Raman spectra alone; and 45Au, seen in infrared spectra alone.", "Only a few kinds of bond are examined in naming a mode's motion, so it may also stretch others.", "The lines are at their harmonic, transverse frequencies. Stability away from Γ wasn't calculated. Intensities are areas, averaged over directions and for a mole of the formula as it's written. A relative one has the largest as 100, and is null where symmetry forbids the line. Only the main shares of the kinetic energy are given.", "Harmonic stretches of bonds to H lie several per cent above the real ones.", "The remaining notes are on the crystal's structure and ground state.", "The gap in r²SCAN+rVV10 is typically 20 to 30% too narrow, by our tests."], "structure": {"cell": {"a": 5.914, "b": 7.44, "c": 8.014, "alpha": 87.75, "beta": 84.53, "gamma": 80.66}, "sites": [["Ag", "2i", 0.1743, 0.1005, 0.3969], ["C", "2i", 0.0232, 0.4583, 0.9171], ["C", "2i", 0.0976, 0.6197, 0.3455], ["C", "2i", 0.1453, 0.5285, 0.1959], ["C", "2i", 0.2389, 0.3605, 0.8654], ["C", "2i", 0.2744, 0.2762, 0.7126], ["C", "2i", 0.2606, 0.9132, 0.0288], ["C", "2i", 0.3188, 0.8368, 0.7489], ["N", "2i", 0.108, 0.282, 0.609], ["N", "2i", 0.222, 0.9946, 0.153], ["N", "2i", 0.3358, 0.849, 0.6017], ["N", "2i", 0.3098, 0.8015, 0.9075], ["H", "2i", 0.2281, 0.6172, 0.4321], ["H", "2i", 0.3161, 0.4525, 0.1681], ["H", "2i", 0.3797, 0.3458, 0.944], ["H", "2i", 0.4401, 0.199, 0.6706]], "relaxed_in": "r²SCAN+rVV10", "starting_structure": "a measured one from the Crystallography Open Database"}, "values": {"infrared_active_lines": 45, "strongest_line_cm-1": 2209, "its_intensity_km_per_mol": 5532, "total_intensity_km_per_mol": 9196, "highest_polar_longitudinal_frequency_cm-1": 3216, "lines": [{"frequency_cm-1": 39, "symmetry": "Ag", "relative_intensity": null, "raman_active": true, "kinetic_energy": "Ag 92%"}, {"frequency_cm-1": 49, "symmetry": "Au", "relative_intensity": 0, "raman_active": false, "kinetic_energy": "Ag 52%, C 32%"}, {"frequency_cm-1": 58, "symmetry": "Ag", "relative_intensity": null, "raman_active": true, "kinetic_energy": "Ag 83%"}, {"frequency_cm-1": 71, "symmetry": "Au", "relative_intensity": 1, "raman_active": false, "kinetic_energy": "Ag 52%, C 24%, N 22%"}, {"frequency_cm-1": 86, "symmetry": "Ag", "relative_intensity": null, "raman_active": true, "kinetic_energy": "N 61%, Ag 21%, C 18%"}, {"frequency_cm-1": 88, "symmetry": "Ag", "relative_intensity": null, "raman_active": true, "kinetic_energy": "C 37%, N 32%, Ag 26%"}, {"frequency_cm-1": 91, "symmetry": "Au", "relative_intensity": 0, "raman_active": false, "kinetic_energy": "N 62%, C 31%", "motion": "turns C₂N₃ groups"}, {"frequency_cm-1": 101, "symmetry": "Ag", "relative_intensity": null, "raman_active": true, "kinetic_energy": "N 55%, C 29%"}, {"frequency_cm-1": 102, "symmetry": "Au", "relative_intensity": 1, "raman_active": false, "kinetic_energy": "N 50%, C 46%"}, {"frequency_cm-1": 106, "symmetry": "Ag", "relative_intensity": null, "raman_active": true, "kinetic_energy": "N 57%, C 34%"}, {"frequency_cm-1": 119, "symmetry": "Au", "relative_intensity": 0, "raman_active": false, "kinetic_energy": "C 67%, N 16%, H 16%", "motion": "bends C₁₀H₈N₂ groups"}, {"frequency_cm-1": 120, "symmetry": "Ag", "relative_intensity": null, "raman_active": true, "kinetic_energy": "N 56%, C 36%"}, {"frequency_cm-1": 125, "symmetry": "Au", "relative_intensity": 0, "raman_active": false, "kinetic_energy": "C 49%, N 47%"}, {"frequency_cm-1": 135, "symmetry": "Ag", "relative_intensity": null, "raman_active": true, "kinetic_energy": "N 68%, C 28%", "motion": "turns C₂N₃ groups"}, {"frequency_cm-1": 135, "symmetry": "Au", "relative_intensity": 0, "raman_active": false, "kinetic_energy": "N 69%, C 28%", "motion": "turns C₂N₃ groups"}, {"frequency_cm-1": 143, "symmetry": "Ag", "relative_intensity": null, "raman_active": true, "kinetic_energy": "C 42%, N 41%"}, {"frequency_cm-1": 156, "symmetry": "Au", "relative_intensity": 0, "raman_active": false, "kinetic_energy": "N 49%, C 44%"}, {"frequency_cm-1": 160, "symmetry": "Ag", "relative_intensity": null, "raman_active": true, "kinetic_energy": "N 54%, C 41%", "motion": "shifts C₂N₃ groups"}, {"frequency_cm-1": 165, "symmetry": "Au", "relative_intensity": 0, "raman_active": false, "kinetic_energy": "N 70%, C 28%", "motion": "turns C₂N₃ groups"}, {"frequency_cm-1": 173, "symmetry": "Ag", "relative_intensity": null, "raman_active": true, "kinetic_energy": "C 49%, N 45%"}, {"frequency_cm-1": 178, "symmetry": "Au", "relative_intensity": 0, "raman_active": false, "kinetic_energy": "N 54%, C 44%"}, {"frequency_cm-1": 182, "symmetry": "Ag", "relative_intensity": null, "raman_active": true, "kinetic_energy": "N 68%, C 21%"}, {"frequency_cm-1": 190, "symmetry": "Au", "relative_intensity": 0, "raman_active": false, "kinetic_energy": "N 61%, Ag 20%, C 18%", "motion": "bends C₂N₃ groups"}, {"frequency_cm-1": 235, "symmetry": "Au", "relative_intensity": 0, "raman_active": false, "kinetic_energy": "C 62%, N 22%", "motion": "bends C₁₀H₈N₂ groups"}, {"frequency_cm-1": 250, "symmetry": "Ag", "relative_intensity": null, "raman_active": true, "kinetic_energy": "N 55%, Ag 23%, C 21%"}, {"frequency_cm-1": 264, "symmetry": "Au", "relative_intensity": 0, "raman_active": false, "kinetic_energy": "N 48%, Ag 30%, C 21%"}, {"frequency_cm-1": 265, "symmetry": "Ag", "relative_intensity": null, "raman_active": true, "kinetic_energy": "C 48%, N 41%", "motion": "bends C₁₀H₈N₂ groups"}, {"frequency_cm-1": 393, "symmetry": "Ag", "relative_intensity": null, "raman_active": true, "kinetic_energy": "C 64%, N 26%", "motion": "bends C₁₀H₈N₂ groups"}, {"frequency_cm-1": 399, "symmetry": "Au", "relative_intensity": 0, "raman_active": false, "kinetic_energy": "C 69%, H 31%", "motion": "bends C₁₀H₈N₂ groups"}, {"frequency_cm-1": 409, "symmetry": "Ag", "relative_intensity": null, "raman_active": true, "kinetic_energy": "C 71%, H 28%", "motion": "bends C₁₀H₈N₂ groups"}, {"frequency_cm-1": 436, "symmetry": "Ag", "relative_intensity": null, "raman_active": true, "kinetic_energy": "C 81%, H 16%", "motion": "bends C₁₀H₈N₂ groups"}, {"frequency_cm-1": 463, "symmetry": "Au", "relative_intensity": 1, "raman_active": false, "kinetic_energy": "C 57%, N 27%, H 16%", "motion": "bends C₁₀H₈N₂ groups"}, {"frequency_cm-1": 483, "symmetry": "Au", "relative_intensity": 2, "raman_active": false, "kinetic_energy": "C 64%, N 36%", "motion": "bends C₂N₃ groups"}, {"frequency_cm-1": 492, "symmetry": "Ag", "relative_intensity": null, "raman_active": true, "kinetic_energy": "C 64%, N 36%", "motion": "bends C₂N₃ groups"}, {"frequency_cm-1": 519, "symmetry": "Au", "relative_intensity": 0, "raman_active": false, "kinetic_energy": "C 81%, N 19%", "motion": "bends C₂N₃ groups"}, {"frequency_cm-1": 519, "symmetry": "Ag", "relative_intensity": null, "raman_active": true, "kinetic_energy": "C 81%, N 19%", "motion": "bends C₂N₃ groups"}, {"frequency_cm-1": 532, "symmetry": "Au", "relative_intensity": 0, "raman_active": false, "kinetic_energy": "C 83%, N 17%", "motion": "bends C₂N₃ groups"}, {"frequency_cm-1": 539, "symmetry": "Ag", "relative_intensity": null, "raman_active": true, "kinetic_energy": "C 84%, N 16%", "motion": "bends C₂N₃ groups"}, {"frequency_cm-1": 579, "symmetry": "Ag", "relative_intensity": null, "raman_active": true, "kinetic_energy": "C 52%, H 32%, N 15%", "motion": "bends C₁₀H₈N₂ groups"}, {"frequency_cm-1": 632, "symmetry": "Ag", "relative_intensity": null, "raman_active": true, "kinetic_energy": "C 68%, N 32%", "motion": "bends C₂N₃ groups"}, {"frequency_cm-1": 633, "symmetry": "Au", "relative_intensity": 1, "raman_active": false, "kinetic_energy": "C 68%, N 32%", "motion": "bends C₂N₃ groups"}, {"frequency_cm-1": 644, "symmetry": "Au", "relative_intensity": 1, "raman_active": false, "kinetic_energy": "C 67%, N 27%", "motion": "bends C₁₀H₈N₂ groups"}, {"frequency_cm-1": 668, "symmetry": "Ag", "relative_intensity": null, "raman_active": true, "kinetic_energy": "C 90%", "motion": "bends C₁₀H₈N₂ groups"}, {"frequency_cm-1": 686, "symmetry": "Au", "relative_intensity": 0, "raman_active": false, "kinetic_energy": "C 90%", "motion": "bends C₁₀H₈N₂ groups"}, {"frequency_cm-1": 747, "symmetry": "Ag", "relative_intensity": null, "raman_active": true, "kinetic_energy": "C 45%, H 34%, N 21%", "motion": "bends C₁₀H₈N₂ groups"}, {"frequency_cm-1": 748, "symmetry": "Au", "relative_intensity": 0, "raman_active": false, "kinetic_energy": "C 66%, N 19%, H 16%", "motion": "bends C₁₀H₈N₂ groups"}, {"frequency_cm-1": 787, "symmetry": "Ag", "relative_intensity": null, "raman_active": true, "kinetic_energy": "C 74%, N 17%"}, {"frequency_cm-1": 822, "symmetry": "Au", "relative_intensity": 3, "raman_active": false, "kinetic_energy": "H 78%, C 19%", "motion": "bends C₁₀H₈N₂ groups"}, {"frequency_cm-1": 869, "symmetry": "Ag", "relative_intensity": null, "raman_active": true, "kinetic_energy": "C 56%, H 44%", "motion": "bends C₁₀H₈N₂ groups"}, {"frequency_cm-1": 875, "symmetry": "Au", "relative_intensity": 0, "raman_active": false, "kinetic_energy": "H 77%, C 22%", "motion": "bends C₁₀H₈N₂ groups"}, {"frequency_cm-1": 903, "symmetry": "Ag", "relative_intensity": null, "raman_active": true, "kinetic_energy": "H 80%, C 19%", "motion": "bends C₁₀H₈N₂ groups"}, {"frequency_cm-1": 931, "symmetry": "Ag", "relative_intensity": null, "raman_active": true, "kinetic_energy": "N 80%, C 20%", "motion": "stretches C–N symmetrically"}, {"frequency_cm-1": 931, "symmetry": "Au", "relative_intensity": 1, "raman_active": false, "kinetic_energy": "N 79%, C 20%", "motion": "stretches C–N symmetrically"}, {"frequency_cm-1": 984, "symmetry": "Ag", "relative_intensity": null, "raman_active": true, "kinetic_energy": "H 73%, C 26%", "motion": "bends C₁₀H₈N₂ groups"}, {"frequency_cm-1": 990, "symmetry": "Au", "relative_intensity": 0, "raman_active": false, "kinetic_energy": "H 76%, C 23%", "motion": "bends C₁₀H₈N₂ groups"}, {"frequency_cm-1": 1013, "symmetry": "Au", "relative_intensity": 0, "raman_active": false, "kinetic_energy": "H 68%, C 32%", "motion": "bends C₁₀H₈N₂ groups"}, {"frequency_cm-1": 1018, "symmetry": "Ag", "relative_intensity": null, "raman_active": true, "kinetic_energy": "H 70%, C 30%", "motion": "bends C₁₀H₈N₂ groups"}, {"frequency_cm-1": 1030, "symmetry": "Au", "relative_intensity": 0, "raman_active": false, "kinetic_energy": "C 61%, N 32%", "motion": "stretches C–C symmetrically"}, {"frequency_cm-1": 1041, "symmetry": "Ag", "relative_intensity": null, "raman_active": true, "kinetic_energy": "C 58%, N 35%"}, {"frequency_cm-1": 1062, "symmetry": "Au", "relative_intensity": 0, "raman_active": false, "kinetic_energy": "C 86%", "motion": "bends C₁₀H₈N₂ groups"}, {"frequency_cm-1": 1090, "symmetry": "Au", "relative_intensity": 0, "raman_active": false, "kinetic_energy": "H 56%, C 34%", "motion": "bends C₁₀H₈N₂ groups"}, {"frequency_cm-1": 1112, "symmetry": "Ag", "relative_intensity": null, "raman_active": true, "kinetic_energy": "C 48%, H 41%"}, {"frequency_cm-1": 1121, "symmetry": "Ag", "relative_intensity": null, "raman_active": true, "kinetic_energy": "H 63%, C 29%", "motion": "bends C₁₀H₈N₂ groups"}, {"frequency_cm-1": 1150, "symmetry": "Au", "relative_intensity": 0, "raman_active": false, "kinetic_energy": "H 49%, C 41%"}, {"frequency_cm-1": 1247, "symmetry": "Au", "relative_intensity": 2, "raman_active": false, "kinetic_energy": "H 78%, C 22%", "motion": "bends C₁₀H₈N₂ groups"}, {"frequency_cm-1": 1270, "symmetry": "Ag", "relative_intensity": null, "raman_active": true, "kinetic_energy": "H 82%, C 18%", "motion": "bends C₁₀H₈N₂ groups"}, {"frequency_cm-1": 1302, "symmetry": "Au", "relative_intensity": 0, "raman_active": false, "kinetic_energy": "C 63%, H 24%"}, {"frequency_cm-1": 1309, "symmetry": "Ag", "relative_intensity": null, "raman_active": true, "kinetic_energy": "C 71%, N 20%"}, {"frequency_cm-1": 1313, "symmetry": "Ag", "relative_intensity": null, "raman_active": true, "kinetic_energy": "C 74%, H 16%", "motion": "stretches C–C antisymmetrically"}, {"frequency_cm-1": 1364, "symmetry": "Au", "relative_intensity": 0, "raman_active": false, "kinetic_energy": "H 60%, C 20%, N 20%", "motion": "bends C₁₀H₈N₂ groups"}, {"frequency_cm-1": 1365, "symmetry": "Ag", "relative_intensity": null, "raman_active": true, "kinetic_energy": "H 75%, C 23%", "motion": "bends C₁₀H₈N₂ groups"}, {"frequency_cm-1": 1445, "symmetry": "Au", "relative_intensity": 3, "raman_active": false, "kinetic_energy": "C 47%, H 42%"}, {"frequency_cm-1": 1446, "symmetry": "Au", "relative_intensity": 8, "raman_active": false, "kinetic_energy": "N 91%", "motion": "stretches C–N antisymmetrically"}, {"frequency_cm-1": 1446, "symmetry": "Ag", "relative_intensity": null, "raman_active": true, "kinetic_energy": "N 97%", "motion": "stretches C–N antisymmetrically"}, {"frequency_cm-1": 1458, "symmetry": "Ag", "relative_intensity": null, "raman_active": true, "kinetic_energy": "C 49%, H 36%", "motion": "stretches C–C"}, {"frequency_cm-1": 1516, "symmetry": "Au", "relative_intensity": 1, "raman_active": false, "kinetic_energy": "C 48%, H 47%"}, {"frequency_cm-1": 1550, "symmetry": "Ag", "relative_intensity": null, "raman_active": true, "kinetic_energy": "C 54%, H 41%"}, {"frequency_cm-1": 1562, "symmetry": "Au", "relative_intensity": 2, "raman_active": false, "kinetic_energy": "C 72%, N 16%"}, {"frequency_cm-1": 1597, "symmetry": "Ag", "relative_intensity": null, "raman_active": true, "kinetic_energy": "C 84%", "motion": "stretches C–C"}, {"frequency_cm-1": 1640, "symmetry": "Au", "relative_intensity": 4, "raman_active": false, "kinetic_energy": "C 85%", "motion": "stretches C–C antisymmetrically"}, {"frequency_cm-1": 1641, "symmetry": "Ag", "relative_intensity": null, "raman_active": true, "kinetic_energy": "C 84%", "motion": "stretches C–C antisymmetrically"}, {"frequency_cm-1": 2209, "symmetry": "Au", "relative_intensity": 100, "raman_active": false, "kinetic_energy": "C 66%, N 34%", "motion": "stretches C–N"}, {"frequency_cm-1": 2215, "symmetry": "Ag", "relative_intensity": null, "raman_active": true, "kinetic_energy": "C 66%, N 34%", "motion": "stretches C–N"}, {"frequency_cm-1": 2273, "symmetry": "Ag", "relative_intensity": null, "raman_active": true, "kinetic_energy": "C 66%, N 34%", "motion": "stretches C–N"}, {"frequency_cm-1": 2290, "symmetry": "Au", "relative_intensity": 23, "raman_active": false, "kinetic_energy": "C 66%, N 34%", "motion": "stretches C–N"}, {"frequency_cm-1": 3173, "symmetry": "Ag", "relative_intensity": null, "raman_active": true, "kinetic_energy": "H 92%", "motion": "stretches C–H"}, {"frequency_cm-1": 3174, "symmetry": "Au", "relative_intensity": 0, "raman_active": false, "kinetic_energy": "H 92%", "motion": "stretches C–H"}, {"frequency_cm-1": 3187, "symmetry": "Au", "relative_intensity": 0, "raman_active": false, "kinetic_energy": "H 92%", "motion": "stretches C–H"}, {"frequency_cm-1": 3188, "symmetry": "Ag", "relative_intensity": null, "raman_active": true, "kinetic_energy": "H 91%", "motion": "stretches C–H"}, {"frequency_cm-1": 3191, "symmetry": "Ag", "relative_intensity": null, "raman_active": true, "kinetic_energy": "H 92%", "motion": "stretches C–H"}, {"frequency_cm-1": 3193, "symmetry": "Au", "relative_intensity": 0, "raman_active": false, "kinetic_energy": "H 91%", "motion": "stretches C–H"}, {"frequency_cm-1": 3214, "symmetry": "Ag", "relative_intensity": null, "raman_active": true, "kinetic_energy": "H 92%", "motion": "stretches C–H"}, {"frequency_cm-1": 3215, "symmetry": "Au", "relative_intensity": 1, "raman_active": false, "kinetic_energy": "H 92%", "motion": "stretches C–H"}]}, "ground_state": {"method": "r²SCAN+rVV10", "program": "dft", "energy_above_hull_meV_per_atom": 308, "magnetic_order": "none"}, "notes_on_the_results": {"notes": ["The Born charges, as means over directions and each element's atoms, are 1.09 for Ag, 0.41 for C, −1.15 for N and 0.15 for H. A line's dipole needn't follow from the mean Born charges, since their principal values run from −0.76 to 3.81 for C and from −3.94 to −0.37 for N.", "The remaining notes are on the crystal's structure and ground state.", "Its volume ends 8% smaller than in the measured structure from which it began. The calculation leaves out thermal and zero-point expansion."]}, "run_times": {"this_property": ["r²SCAN+rVV10 finite-difference Γ-point phonons with their ground state (32 atoms, 45 k-points): 13 min on 16 vCPUs (Intel Xeon).", "r²SCAN DFPT permittivity and Born charges with their ground state (32 atoms, 45 k-points, further k-points of its own for the field's response): 26 s on 16 vCPUs (AMD EPYC).", "Together these used 3.7 vCPU-hours."]}}